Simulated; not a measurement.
{"material": "amorphous Ta₆₆Zn₃₄ oxide", "family": "optical oxide films and glasses", "design": {"base": "Ta", "second": "Zn", "second_percent": 34, "third": null, "third_percent": 0, "fourth": null, "fourth_percent": 0}, "nominal_atomic_percent": {"O": 66.56, "Ta": 22.07, "Zn": 11.37}, "method": "One cell of this glass, which learned potentials quenched from the melt and DFT then relaxed. One cell's values scatter about the glass's. Springs kept the hot anions from pairing. So fast a quench leaves more disorder than a real glass has, and the composition may really crystallise or unmix. VASP then calculated the cells in r²SCAN+rVV10 at one k-point, without spin. A cell counts as relaxed if no force is over 0.15 eV/Å. A learned potential proposes how the ions follow a strain or a field, and directions in which it slides are pinned. That can leave one cell's modulus a fifth too high. The moduli are Voigt's averages, an upper bound. Neighbours are counted within 1.32 times the cation's usual distance to its three nearest anions, and their means are over the cations. The mean bond length averages each kind of bond's median. The formation energy is from the elements' crystals and molecules, whose runs had their own cutoff and k-meshes, with no correction. The electrons' responses are plain r²SCAN's. The spectrum is of independent electrons on a finer mesh, with the empty bands raised by HSE06's shift. Tauc's line is fitted where α is 30,000 to 200,000 per cm, and no gap is given where it ends well below the cells' lowest transitions. The index is at 633 nm, from ε∞ in a finite field, with that spectrum's dispersion.", "check_against_measurements": {"summary": "Against measurements on dense films and bulk glasses of oxides and oxynitrides, this method's mean error, and its root-mean-square error in a change, were: density 1% low and 5% (45 cases); Young's modulus 18% low and 21% (29 cases); index 1% high and 3% (34 cases); dielectric constant κ 3% low and 37% (76 cases); Tauc gap 13% low and 23% (31 cases, and 1 with no value). Over amorphous materials of all sorts, they were 1% high and 2% for 50 bond lengths, and 1% high and 13% for 53 coordination numbers. No formation energy or thermal conductivity was compared.", "properties": {"density": {"bar": "met", "least_change_taken_as_resolved": "12%"}, "Young's modulus": {"bar": "missed, with an error in a change of 21% (23% among films), against a bar of 11% and 64% for predicting no change", "least_change_taken_as_resolved": "26%"}, "refractive index": {"bar": "missed, with an error in a change of 4.1% among films, against a bar of 3.5% and 19% for predicting no change", "least_change_taken_as_resolved": "7%"}, "dielectric constant κ": {"bar": "missed, with an error in a change of 37% (45% among films), against a bar of 15% and 90% for predicting no change", "least_change_taken_as_resolved": "57%"}, "Tauc gap": {"bar": "missed, with an error in a change of 23%, against a bar of 9% and 39% for predicting no change", "least_change_taken_as_resolved": "26%"}, "mean bond length": {"bar": "missed, with an error in a change of 2.7% among films, against a bar of 2% and 22% for predicting no change", "least_change_taken_as_resolved": "4%"}, "mean coordination number": {"bar": "missed, with an error in a change of 13% (15% among films), against a bar of 10% and 69% for predicting no change", "least_change_taken_as_resolved": "17%"}}}, "atoms_in_the_cell": {"O": 67, "Ta": 22, "Zn": 12}, "density_g_per_cm3": 7.567, "youngs_modulus_gpa": 93.043, "mean_coordination": 5.412, "mean_bond_length_angstrom": 1.99, "formation_energy_ev_per_atom": -2.694, "bulk_modulus_gpa": 69.18, "shear_modulus_gpa": 36.463, "failures": [], "structure_from_the_learned_potential": {"cubic_cell_side_angstrom": 10.944, "positions_angstrom": {"O": [[2.602, 10.25, 4.819], [3.359, 9.204, 2.142], [4.773, 9.777, 7.032], [5.825, 1.242, 8.018], [6.048, 10.844, 1.503], [2.859, 5.023, 10.658], [4.764, 1.834, 0.0], [9.101, 7.466, 3.835], [10.264, 1.917, 2.054], [4.019, 4.159, 5.421], [0.981, 6.172, 1.507], [8.552, 8.82, 6.076], [0.253, 9.723, 9.116], [2.972, 8.181, 8.172], [4.504, 8.735, 4.463], [5.173, 3.768, 7.795], [4.298, 1.334, 5.838], [1.252, 1.56, 3.793], [3.24, 10.629, 10.369], [0.766, 1.975, 10.185], [8.133, 8.744, 10.814], [8.861, 2.164, 9.514], [1.062, 10.181, 2.165], [6.758, 8.158, 3.541], [8.628, 5.55, 7.032], [0.422, 5.697, 6.603], [0.462, 9.077, 6.238], [5.72, 7.872, 1.086], [0.752, 7.778, 3.383], [2.916, 5.487, 7.761], [2.634, 6.732, 5.296], [3.197, 6.793, 2.185], [2.096, 3.143, 6.945], [6.924, 0.496, 10.109], [9.719, 7.878, 8.17], [10.577, 3.936, 8.491], [0.711, 6.53, 9.297], [5.644, 7.136, 6.725], [7.095, 4.702, 2.876], [4.071, 4.145, 2.379], [8.463, 9.978, 2.384], [9.874, 3.03, 4.822], [10.139, 4.926, 2.976], [4.403, 0.358, 3.422], [10.751, 0.72, 7.241], [1.323, 3.579, 1.732], [4.508, 6.944, 9.633], [10.668, 8.16, 1.032], [8.173, 2.196, 6.742], [6.847, 2.533, 1.251], [5.297, 9.543, 9.568], [1.507, 4.289, 4.298], [8.418, 10.522, 7.968], [3.145, 1.404, 1.741], [6.536, 5.208, 10.915], [9.346, 3.855, 0.537], [9.486, 10.767, 4.492], [2.309, 8.033, 10.792], [6.736, 4.798, 5.272], [6.825, 7.54, 8.866], [3.411, 1.522, 8.677], [8.898, 6.123, 9.75], [6.609, 10.462, 4.881], [9.374, 0.333, 0.289], [5.709, 2.478, 3.535], [8.492, 6.408, 1.347], [5.148, 6.168, 3.652]], "Ta": [[10.098, 6.729, 2.396], [4.935, 0.532, 9.596], [2.538, 4.973, 1.534], [2.098, 5.138, 5.933], [10.236, 9.678, 7.445], [7.585, 4.215, 1.162], [5.159, 1.501, 1.952], [0.185, 3.259, 3.393], [2.65, 6.449, 9.302], [10.049, 2.139, 0.078], [2.395, 0.215, 3.166], [7.753, 1.23, 8.291], [4.732, 10.453, 5.26], [4.88, 7.836, 2.843], [7.763, 10.366, 0.644], [5.255, 4.258, 3.969], [4.964, 8.178, 8.143], [7.438, 6.904, 10.551], [3.911, 2.573, 7.174], [1.68, 8.158, 1.746], [10.201, 5.671, 8.156], [8.102, 9.369, 4.343]], "Zn": [[7.417, 6.321, 4.004], [7.93, 7.4, 7.227], [2.467, 1.449, 10.852], [4.224, 8.745, 0.137], [2.093, 9.558, 9.283], [10.47, 8.084, 10.061], [5.631, 5.282, 6.868], [8.411, 3.946, 5.894], [1.742, 8.398, 5.067], [9.76, 1.296, 5.69], [10.233, 0.015, 2.676], [0.6, 2.313, 8.012]]}}, "structure_relaxed_by_dft": {"cubic_cell_side_angstrom": 10.86, "positions_angstrom": {"O": [[2.593, 10.19, 4.791], [3.343, 9.146, 2.129], [4.634, 9.742, 7.013], [5.732, 1.256, 7.919], [5.932, 10.81, 1.446], [2.875, 4.958, 10.669], [4.721, 1.914, 10.848], [9.055, 7.384, 3.863], [10.102, 1.938, 2.053], [3.998, 4.095, 5.418], [0.968, 6.069, 1.53], [8.584, 8.814, 6.039], [0.189, 9.669, 9.096], [2.932, 8.057, 8.126], [4.463, 8.658, 4.424], [5.213, 3.772, 7.772], [4.269, 1.359, 5.796], [1.259, 1.556, 3.741], [3.184, 10.575, 10.262], [0.751, 1.942, 10.028], [8.11, 8.679, 10.69], [8.773, 2.17, 9.415], [1.034, 10.082, 2.092], [6.706, 8.021, 3.547], [8.546, 5.542, 6.968], [0.39, 5.624, 6.515], [0.542, 9.006, 6.249], [5.711, 7.848, 1.054], [0.763, 7.692, 3.39], [2.872, 5.355, 7.711], [2.691, 6.677, 5.312], [3.176, 6.709, 2.191], [2.042, 3.107, 6.791], [6.846, 0.545, 10.007], [9.651, 7.798, 8.107], [10.478, 3.894, 8.43], [0.706, 6.446, 9.261], [5.68, 7.166, 6.636], [7.091, 4.639, 2.932], [4.118, 3.9, 2.344], [8.316, 9.861, 2.347], [9.921, 3.056, 4.856], [9.989, 4.818, 2.904], [4.369, 0.397, 3.401], [10.637, 0.709, 7.168], [1.279, 3.458, 1.601], [4.512, 6.83, 9.545], [10.569, 8.058, 1.043], [8.092, 2.153, 6.611], [6.846, 2.529, 1.251], [5.275, 9.492, 9.509], [1.603, 4.378, 4.031], [8.31, 10.424, 7.936], [3.104, 1.37, 1.692], [6.434, 5.147, 0.053], [9.331, 3.888, 0.467], [9.437, 10.681, 4.383], [2.314, 7.94, 10.721], [6.687, 4.745, 5.305], [6.773, 7.523, 8.8], [3.338, 1.612, 8.631], [8.753, 6.058, 9.688], [6.557, 10.34, 4.874], [9.268, 0.354, 0.305], [5.81, 2.401, 3.587], [8.391, 6.372, 1.354], [5.07, 6.044, 3.607]], "Ta": [[10.027, 6.645, 2.395], [4.857, 0.583, 9.52], [2.53, 4.848, 1.625], [2.055, 5.074, 5.845], [10.155, 9.62, 7.377], [7.593, 4.22, 1.196], [5.11, 1.591, 1.957], [0.204, 3.2, 3.333], [2.64, 6.332, 9.261], [9.975, 2.164, 0.038], [2.389, 0.184, 3.096], [7.665, 1.236, 8.192], [4.671, 10.394, 5.232], [4.853, 7.739, 2.836], [7.65, 10.298, 0.598], [5.28, 4.169, 3.991], [4.921, 8.133, 8.098], [7.275, 6.862, 10.505], [3.906, 2.629, 7.105], [1.657, 8.068, 1.727], [10.097, 5.644, 8.133], [8.057, 9.283, 4.294]], "Zn": [[7.412, 6.237, 4.076], [7.857, 7.401, 7.156], [2.463, 1.558, 10.723], [4.176, 8.824, 0.192], [2.036, 9.457, 9.196], [10.258, 8.052, 10.01], [5.657, 5.32, 6.909], [8.411, 3.927, 5.872], [1.78, 8.317, 5.055], [9.66, 1.277, 5.596], [10.115, 10.854, 2.537], [0.607, 2.293, 7.919]]}}, "run_times": ["melt and quench on the learned potential PET-MAD-S 1.6 (with VASP's single points, to correct its pressure), 6 runs (99 to 101 atoms): 3,902 to 5,579 s each on 4 vCPUs (Intel Xeon).", "r²SCAN+rVV10 relaxation in VASP, 6 runs (99 to 101 atoms): 878 to 1,748 s each on 16 vCPUs (AMD EPYC, Intel Xeon).", "r²SCAN response to a field in VASP, 4 runs (99 to 101 atoms): 1,173 to 4,194 s each on 16 vCPUs (AMD EPYC, Intel Xeon).", "r²SCAN+rVV10 force constants in VASP, 4 runs (99 to 101 atoms): 1,387 to 2,171 s each on 16 vCPUs (AMD EPYC).", "r²SCAN+rVV10 elastic constants in VASP, 6 runs (99 to 101 atoms): 2,450 to 3,135 s each on 16 vCPUs (AMD EPYC, Intel Xeon).", "HSE06 levels in VASP, 4 runs (99 to 101 atoms): 305 to 367 s each on 16 vCPUs (AMD EPYC).", "r²SCAN optical spectrum in VASP, 4 runs (99 to 101 atoms): 902 to 1,400 s each on 16 vCPUs (AMD EPYC, Intel Xeon).", "r²SCAN response to a field in VASP (again, by damped steps, as the Born charges had missed their sum rule) (101 atoms): 3,759 s on 16 vCPUs (Intel Xeon)."]}